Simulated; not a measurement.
{"formula": "C11H10O4", "space_group": "P-1", "property": "effective masses", "method": {"name": "r²SCAN+rVV10 without spin–orbit coupling or phonons, as the bare bands' conductivity masses, averaged over each edge's carriers at 300 K", "program": "The DFT code and BoltzTraP2 26.3.1"}, "notes": ["A carrier's mass is the harmonic mean over directions.", "The distance to the next band is the least at one k-point, among the states within 0.1 eV of the edge.", "A density-of-states mass gives the effective density of states at 300 K, and can lie under the conductivity mass where a band isn't parabolic.", "Values are capped at 50 mₑ. A heavier mass is only rough, and the interpolation's noise can make it far too light.", "Coordinates of k are in the reciprocal axes of the conventional cell.", "The remaining notes are on the crystal's structure and ground state.", "In a crystal of molecules, the gap in r²SCAN+rVV10 was typically 35 to 45% narrower than by G₀W₀ in our tests."], "structure": {"cell": {"a": 6.585, "b": 7.491, "c": 10.231, "alpha": 73.99, "beta": 84.14, "gamma": 74.09}, "sites": [["C", "2i", -0.0203, 0.2678, 0.456], ["C", "2i", 0.1772, 0.2676, 0.476], ["C", "2i", 0.2091, 0.1144, 0.9048], ["C", "2i", 0.2116, 0.1735, 0.1306], ["C", "2i", 0.2315, -0.0183, 0.8276], ["C", "2i", 0.2469, 0.0426, 0.0454], ["C", "2i", 0.2899, 0.7865, 0.8873], ["C", "2i", 0.2868, 0.1529, 0.6029], ["C", "2i", 0.3083, 0.844, 0.1043], ["C", "2i", 0.3299, 0.7164, 0.0262], ["C", "2i", 0.304, 0.3834, 0.3758], ["H", "2i", 0.0975, 0.643, 0.6373], ["H", "2i", 0.1087, 0.8173, 0.4694], ["H", "2i", 0.1216, 0.3697, 0.9175], ["H", "2i", 0.2434, 0.1077, 0.2395], ["H", "2i", 0.2108, 0.4701, 0.2875], ["H", "2i", 0.2984, 0.6886, 0.825], ["H", "2i", 0.3368, 0.7943, 0.2125], ["H", "2i", 0.3699, 0.5633, 0.0716], ["H", "2i", 0.3582, 0.4767, 0.4222], ["H", "2i", 0.4459, 0.2882, 0.343], ["O", "2i", 0.1474, 0.3017, 0.8443], ["O", "2i", 0.1458, 0.3493, 0.0876], ["O", "2i", 0.1676, 0.0491, 0.694], ["O", "2i", 0.4646, 0.1487, 0.6262]], "relaxed_in": "r²SCAN+rVV10", "starting_structure": "a measured one from the Crystallography Open Database"}, "values": {"electron_mass_mₑ": 20, "electron_masses_by_direction_mₑ": {"at 13° from c": 11, "at 22° from a": 22, "at 12° from the normal to the ac plane": "over 50"}, "electron_density_of_states_mass_mₑ": 11, "effective_density_of_conduction_states_at_300_K_per_cm3": 9.3e+20, "conduction_bottom_at": "zone-boundary point k = (0.5, 0, 0)", "distance_to_the_next_conduction_band_eV": 0.09, "hole_mass_mₑ": 10, "hole_masses_by_direction_mₑ": {"at 6° from a": 5.7, "at 10° from b": 8.7, "normal to the ab plane": "over 50"}, "hole_density_of_states_mass_mₑ": 7.8, "effective_density_of_valence_states_at_300_K_per_cm3": 5.5e+20, "valence_top_at": "zone-boundary point k = (0, 0, 0.5)", "distance_to_the_next_valence_band_eV": 0.23}, "ground_state": {"method": "r²SCAN+rVV10", "program": "dft", "energy_above_hull_meV_per_atom": 245, "magnetic_order": "none"}, "notes_on_the_results": {"notes": ["Electrons, whose edge lies at the zone-boundary point k = (0.5, 0, 0): 10.7 mₑ at 13° from c, 21.7 at 22° from a and 120 at 12° from the normal to the ac plane, with a harmonic mean of 20.3. Their density-of-states mass, with all bands and valleys, is 11.1 mₑ. At the edge's own wavevector, the next band lies 0.14 eV higher. Among the states within 0.1 eV of the edge, that vertical distance falls to about 0.09 eV.", "Holes, whose edge lies at the zone-boundary point k = (0, 0, 0.5): 5.66 mₑ at 6° from a, 8.68 at 10° from b and 880 normal to the ab plane, with a harmonic mean of 10.2. Their density-of-states mass, with all bands and valleys, is 7.81 mₑ. At the edge's own wavevector, the next band lies 0.31 eV lower. Among the states within 0.1 eV of the edge, that vertical distance falls to about 0.23 eV.", "The remaining notes are on the crystal's structure and ground state.", "Its volume ends 6% smaller than in the measured structure from which it began. The calculation leaves out thermal and zero-point expansion."], "on_the_method": {"known_error": "We have no test on crystals of molecules or on bands as narrow as its electrons' and holes', whose masses depend strongly on the functional, and whose real carriers often hop as small polarons."}}, "run_times": {"this_property": ["r²SCAN+rVV10 single point with band energies, 4 runs (50 atoms, 24 k-points): from 13 s (bands at 71 k-points) to 63 s (bands at 320 k-points) on 16 vCPUs, summing to 2.4 min.", "BoltzTraP2, band interpolation and Boltzmann transport (50 atoms, 5 bands, 296 irreducible k-points): 5 s on 4 vCPUs (Intel Xeon).", "Together these used 39 vCPU-minutes."]}}